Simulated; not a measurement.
{"formula": "Li4NiRuO6", "space_group": "C2", "property": "Mössbauer parameters", "of": {"nucleus": "99Ru"}, "method": {"name": "r²SCAN", "program": "dft", "known_error": "In our tests its isomer shifts missed 11 measured ones by 0.06 mm/s on average, of a range of 1.9."}, "notes": ["The parameters are for atoms at rest. Velocities are for the γ ray of 89.4 keV. They are calculated without the U, on the structure and in the magnetic order that r²SCAN+U gave. The coupling is eQVzz, for the excited level's tabulated quadrupole moment Q of +231 mb (Stone, IAEA, INDC(NDS)-0833, 2021).", "The hyperfine field rests on the calculated magnetic order, leaves out its orbital and dipolar parts, which can be as large, and isn't given as a value. In our tests on two oxides, with parallel spins, it was 0.9 and 2.9 times the measured one.", "The isomer shift is against Ru metal, from the density at the nucleus by a straight line that is fitted to the measured shifts of 11 sites. Four of those are complex ions, which we calculated in salts of our own choice. We haven't compared this nucleus's calculated couplings with measured ones.", "The gradients are those of the magnetic state, whose order, uneven filling of the orbitals or slight distortion can give a site a gradient or an asymmetry that the structure's symmetry forbids.", "The gradient at Ru depends on how its open d shell is filled, which spin–orbit coupling, left out here, can change. In our tests on four salts of Fe with nearly degenerate d orbitals, the splittings were mostly 1.6 to 3 times too large.", "The remaining notes are on the crystal's structure and ground state.", "r²SCAN+U can choose the wrong magnetic order, or give one to a crystal that really has none."], "caution": "The crystal's structure or ground state is in some doubt; see the notes after the results.", "values": {"sites": {"Ru": {"isomer_shift_mm_per_s": 0.1, "quadrupole_coupling_mm_per_s": 0.23, "Vzz_1e21_V_per_m2": 2.94, "asymmetry": 0.56, "Vzz_axis": "towards a neighbouring O", "contact_hyperfine_field_T": null}}}, "structure": {"cell": {"a": 5.074, "b": 8.605, "c": 5.082, "beta": 110.71}, "sites": [["Li", "2a", 0, 0, 0], ["Li", "2a", 0, 0.3244, 0], ["Li", "2a", 0, 0.6466, 0], ["Li", "2b", 0, 0.1599, 0.5], ["Ni", "2b", 0, 0.4947, 0.5], ["Ru", "2b", 0, 0.8309, 0.5], ["O", "4c", 0.2219, 0.6589, 0.7314], ["O", "4c", 0.2495, 0.8374, 0.2816], ["O", "4c", 0.2419, 0.9841, 0.7426]], "relaxed_in": "r²SCAN+U (U = 2.4 eV on Ni)", "starting_structure": "a calculated one from the Open Quantum Materials Database"}, "ground_state": {"method": "r²SCAN+U", "program": "dft", "energy_above_hull_meV_per_atom": 1, "magnetic_order": "antiferromagnetic"}, "notes_on_the_results": {"notes": ["At Ru the calculation gives a contact hyperfine field of size 48.8 T.", "By Löwdin's projections, Ru's d orbitals hold 6.00 electrons, and dxy + dx²−y² − (dxz + dyz)/2 − dz² is +0.04, with z along the axis of Vzz. These counts move charge from anions to cations, so they compare only between sites with like neighbours, and to about 0.03 electron. A positive imbalance makes Vzz more positive, but uneven p orbitals, which aren't counted, often outweigh it.", "The remaining notes are on the crystal's structure and ground state.", "The electrons with a U may settle in several states, and this is the lowest that a search found in this cell.", "The crystal has moments on Ru, which has no U, and in our tests on such compounds the gap in r²SCAN+U was typically a third of HSE06's.", "The ground state leaves out spin–orbit coupling, which is strong on Ru, and can change or remove the moments, and with them the order and any gap."]}, "run_times": {"this_property": ["r²SCAN single point (24 atoms, 48 k-points, spin-polarised): 40 s on 4 vCPUs (AMD EPYC).", "r²SCAN single point, 2 runs (24 atoms, 196 k-points, spin-polarised): 63 to 98 s each on 16 vCPUs (Intel Xeon).", "r²SCAN single point with electric field gradients (24 atoms, 196 k-points, spin-polarised): 45 s on 16 vCPUs (AMD EPYC).", "Together these used 58 vCPU-minutes."]}}